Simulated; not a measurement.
{"material": "amorphous C₅₁Si₄₉ at 2.469 g/cm³", "family": "covalent amorphous films", "design": {"base": "Si", "second": "C", "second_percent": 51, "third": null, "third_percent": 0, "fourth": null, "fourth_percent": 0, "packing": 95}, "nominal_atomic_percent": {"C": 51.0, "Si": 49.0}, "method": "One cell of this glass, which learned potentials quenched from the melt and DFT then relaxed. One cell's values scatter about the glass's. Springs hindered gas molecules from forming while it was hot, and where there is Si they also hinder any O from bonding to C or H. The density is an input. So fast a quench leaves far more dangling bonds than a real film has, and the composition may really crystallise or unmix. VASP then calculated the cells in r²SCAN+rVV10 at one k-point, without spin. A cell counts as relaxed if no force is over 0.15 eV/Å. A learned potential proposes how the ions follow a strain or a field, and directions in which it slides are pinned. That can leave one cell's modulus a fifth too high. The moduli are Voigt's averages, an upper bound. Neighbours are counted within 0.4 Å of the sum of their covalent radii but not across four-membered rings, and their means are over the atoms other than hydrogen. The mean bond length averages each kind of bond's median, and leaves out bonds to hydrogen. The formation energy is from the elements' crystals and molecules, whose runs had their own cutoff and k-meshes, with no correction. The electrons' responses are plain r²SCAN's. The spectrum is of independent electrons on a finer mesh, with the empty bands raised by HSE06's shift. The index is at 633 nm, from ε∞ in a finite field, with that spectrum's dispersion. A defect's absorption can pull a cell's index below √ε∞.", "check_against_measurements": {"summary": "Against measurements on deposited films, at their measured densities, this method's mean error, and its root-mean-square error in a change, were: Young's modulus 15% high and 31% (9 cases, and 4 with no value); index 31% high and 76% (10 cases, and 7 with no value); dielectric constant κ 4% low and 23% (13 cases, and 1 with no value). Over amorphous materials of all sorts, they were 1% high and 2% for 50 bond lengths, and 1% high and 13% for 53 coordination numbers. The index did no better than predicting no change. No formation energy or thermal conductivity was compared.", "properties": {"Young's modulus": {"bar": "missed, with an error in a change of 31%, against a bar of 22% and 143% for predicting no change", "least_change_taken_as_resolved": "37%"}, "dielectric constant κ": {"bar": "missed, with an error in a change of 23%, against a bar of 15% and 40% for predicting no change", "least_change_taken_as_resolved": "27%"}, "mean bond length": {"bar": "missed, with an error in a change of 2.7% among films, against a bar of 2% and 22% for predicting no change", "least_change_taken_as_resolved": "4%"}, "mean coordination number": {"bar": "missed, with an error in a change of 13% (15% among films), against a bar of 10% and 69% for predicting no change", "least_change_taken_as_resolved": "17%"}}, "failed": {"refractive index": "an error in a change of 76%, against a bar of 3.5% and 18% for predicting no change"}}, "atoms_in_the_cell": {"C": 51, "Si": 49}, "density_g_per_cm3": 2.469, "youngs_modulus_gpa": 235.772, "mean_coordination": 3.88, "mean_bond_length_angstrom": 1.921, "formation_energy_ev_per_atom": 0.256, "pressure_gpa": -9.675, "static_dielectric_constant": 10.175, "refractive_index": 2.76, "bulk_modulus_gpa": 114.186, "shear_modulus_gpa": 101.99, "electronic_dielectric_constant": 6.607, "hse06_gap_between_levels_at_gamma_ev": 1.665, "failures": [], "structure_from_the_learned_potential": {"cubic_cell_side_angstrom": 11.018, "positions_angstrom": {"C": [[1.57, 9.51, 3.688], [8.621, 0.917, 9.687], [5.031, 5.462, 4.385], [6.344, 2.23, 4.253], [9.282, 2.705, 4.369], [1.011, 10.784, 9.062], [5.115, 10.857, 7.437], [7.308, 4.395, 6.125], [3.583, 10.851, 2.06], [1.252, 3.835, 6.459], [5.263, 7.779, 6.625], [7.757, 0.988, 1.94], [7.75, 7.179, 4.449], [4.242, 4.668, 7.092], [10.431, 0.499, 0.61], [1.206, 1.587, 3.135], [6.261, 2.756, 8.616], [3.708, 0.982, 4.845], [5.369, 4.435, 0.448], [0.115, 1.164, 6.368], [0.91, 3.919, 4.83], [5.25, 1.311, 10.771], [3.641, 7.679, 2.233], [8.992, 3.416, 0.249], [4.814, 7.608, 1.182], [6.767, 10.216, 4.856], [2.483, 6.691, 5.208], [3.656, 9.07, 9.488], [9.31, 3.588, 8.047], [3.207, 1.745, 7.969], [9.478, 8.908, 2.459], [7.753, 6.62, 1.06], [9.761, 10.964, 4.32], [8.01, 1.121, 6.737], [5.052, 10.585, 2.486], [10.357, 9.48, 6.833], [7.792, 4.515, 2.971], [2.499, 9.719, 6.647], [9.367, 5.28, 2.879], [10.104, 5.578, 5.748], [9.249, 8.933, 10.141], [2.186, 1.585, 0.123], [7.531, 9.451, 8.001], [6.299, 7.273, 9.781], [0.297, 2.36, 9.187], [8.48, 6.968, 7.465], [6.648, 9.688, 11.017], [3.499, 2.553, 4.915], [1.195, 9.161, 0.609], [2.92, 4.509, 2.65], [10.689, 8.521, 5.614]], "Si": [[4.885, 3.503, 4.063], [4.951, 1.25, 8.734], [9.233, 8.613, 8.17], [8.828, 5.115, 7.058], [9.986, 3.456, 9.752], [7.743, 2.565, 5.527], [5.191, 8.656, 2.745], [6.844, 10.649, 6.73], [10.547, 0.687, 9.769], [2.377, 9.099, 1.997], [0.927, 1.239, 1.31], [8.036, 2.09, 8.328], [0.868, 10.519, 7.258], [0.01, 2.75, 7.373], [8.605, 7.136, 2.709], [10.149, 4.366, 4.327], [4.209, 3.66, 1.701], [5.502, 0.477, 4.15], [6.736, 7.669, 7.965], [7.791, 2.583, 3.114], [9.263, 7.202, 5.677], [1.768, 8.502, 5.315], [5.866, 3.064, 10.457], [2.135, 3.207, 3.73], [5.923, 6.223, 0.402], [3.424, 6.132, 3.424], [5.096, 8.578, 10.548], [8.33, 10.527, 3.274], [5.87, 4.063, 7.317], [10.742, 1.506, 4.446], [10.375, 9.485, 0.696], [8.512, 4.889, 1.298], [6.284, 8.385, 4.815], [8.87, 1.531, 0.524], [9.578, 0.131, 6.181], [6.25, 0.124, 1.06], [1.998, 9.526, 10.061], [1.006, 5.521, 5.751], [7.851, 10.215, 9.671], [3.749, 1.368, 0.921], [7.731, 8.008, 10.838], [4.087, 9.177, 7.674], [1.911, 1.483, 9.356], [2.473, 0.208, 3.571], [10.687, 9.422, 3.914], [6.901, 5.436, 4.423], [3.07, 3.277, 6.718], [3.53, 0.35, 6.574], [4.26, 6.179, 6.02]]}}, "structure_relaxed_by_dft": {"cubic_cell_side_angstrom": 11.018, "positions_angstrom": {"C": [[1.56, 9.501, 3.679], [8.622, 0.912, 9.674], [5.067, 5.517, 4.455], [6.258, 2.316, 4.189], [9.256, 2.712, 4.347], [1.011, 10.766, 9.064], [5.126, 10.844, 7.422], [7.313, 4.412, 6.123], [3.564, 10.819, 2.025], [1.251, 3.847, 6.481], [5.256, 7.803, 6.651], [7.739, 1.011, 1.929], [7.747, 7.204, 4.465], [4.247, 4.657, 7.136], [10.44, 0.498, 0.621], [1.196, 1.585, 3.139], [6.27, 2.736, 8.587], [3.698, 0.952, 4.851], [5.388, 4.408, 0.402], [0.12, 1.168, 6.36], [0.902, 3.916, 4.827], [5.252, 1.28, 10.731], [3.639, 7.663, 2.245], [8.978, 3.431, 0.229], [4.821, 7.6, 1.196], [6.763, 10.245, 4.811], [2.504, 6.684, 5.206], [3.643, 9.052, 9.492], [9.313, 3.591, 8.038], [3.206, 1.712, 7.992], [9.45, 8.935, 2.446], [7.738, 6.626, 1.043], [9.753, 10.972, 4.315], [7.998, 1.139, 6.701], [5.056, 10.591, 2.471], [10.357, 9.478, 6.838], [7.809, 4.557, 2.969], [2.498, 9.7, 6.645], [9.335, 5.299, 2.884], [10.104, 5.588, 5.734], [9.25, 8.951, 10.134], [2.176, 1.677, 0.134], [7.538, 9.46, 7.98], [6.29, 7.281, 9.785], [0.297, 2.356, 9.188], [8.474, 6.964, 7.469], [6.655, 9.687, 11.006], [3.462, 2.516, 5.019], [1.169, 9.092, 0.594], [3.271, 4.333, 2.846], [10.685, 8.517, 5.61]], "Si": [[4.773, 3.596, 4.216], [4.957, 1.214, 8.718], [9.231, 8.612, 8.171], [8.839, 5.119, 7.057], [9.986, 3.46, 9.739], [7.715, 2.593, 5.5], [5.185, 8.659, 2.748], [6.849, 10.651, 6.706], [10.547, 0.673, 9.77], [2.369, 9.082, 1.98], [0.914, 1.298, 1.304], [8.042, 2.078, 8.311], [0.874, 10.522, 7.252], [0.001, 2.749, 7.379], [8.588, 7.152, 2.713], [10.133, 4.373, 4.316], [4.208, 3.586, 1.517], [5.483, 0.511, 4.111], [6.741, 7.694, 7.975], [7.77, 2.623, 3.079], [9.255, 7.212, 5.682], [1.759, 8.498, 5.309], [5.898, 3.019, 10.409], [2.152, 3.12, 3.807], [5.931, 6.229, 0.389], [3.525, 6.156, 3.48], [5.093, 8.594, 10.556], [8.336, 10.533, 3.258], [5.891, 4.07, 7.331], [10.731, 1.523, 4.453], [10.365, 9.497, 0.696], [8.525, 4.903, 1.281], [6.264, 8.397, 4.829], [8.878, 1.529, 0.522], [9.574, 0.135, 6.171], [6.246, 0.13, 1.041], [1.97, 9.469, 10.052], [1.014, 5.524, 5.748], [7.861, 10.219, 9.656], [3.741, 1.313, 0.887], [7.726, 8.033, 10.84], [4.092, 9.171, 7.683], [1.902, 1.467, 9.369], [2.463, 0.194, 3.552], [10.678, 9.431, 3.911], [6.933, 5.454, 4.452], [3.056, 3.249, 6.791], [3.526, 0.325, 6.577], [4.271, 6.199, 6.076]]}}, "run_times": ["melt and quenches on learned NEPs in LAMMPS, and an anneal on PET-MAD-S 1.6, 6 runs (100 atoms): 5,968 to 7,676 s each on 4 vCPUs (AMD EPYC).", "r²SCAN+rVV10 relaxation in VASP, 6 runs (100 atoms): 352 to 1,528 s each on 16 vCPUs (AMD EPYC).", "r²SCAN response to a field in VASP, 3 runs (100 atoms): 1,554 to 2,229 s each on 16 vCPUs (AMD EPYC).", "r²SCAN+rVV10 force constants in VASP, 3 runs (100 atoms): 503 to 793 s each on 16 vCPUs (AMD EPYC).", "r²SCAN+rVV10 elastic constants in VASP, 6 runs (100 atoms): 800 to 1,057 s each on 16 vCPUs (AMD EPYC).", "HSE06 levels in VASP, 4 runs (100 atoms): 94 to 524 s each on 16 vCPUs (AMD EPYC).", "r²SCAN optical spectrum in VASP, 4 runs (100 atoms): 277 to 421 s each on 16 vCPUs (AMD EPYC, Intel Xeon).", "r²SCAN response to a field in VASP, with no result: 77 s on 16 vCPUs (Intel Xeon)."]}